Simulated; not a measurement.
{"formula": "Na3Ta2NbN6", "space_group": "C2/m", "property": "effective masses", "method": {"name": "r²SCAN without spin–orbit coupling or phonons, as the bare bands' conductivity masses, averaged over each edge's carriers at 300 K", "program": "The DFT code and BoltzTraP2 26.3.1", "known_error": "In our tests against HSE06 with spin–orbit coupling, r²SCAN's mean masses were 8% off for the electrons of 12 semiconductors and 13% off for the holes of nine, which were mostly too light."}, "notes": ["A carrier's mass is the harmonic mean over directions.", "The distance to the next band is the least at one k-point, among the states within 0.1 eV of the edge.", "Spin–orbit coupling on its heavy atoms can change the masses markedly.", "Coordinates of k are in the reciprocal axes of the conventional cell.", "The remaining notes are on the crystal's structure and ground state.", "The gap in r²SCAN is typically 20 to 30% too narrow, by our tests."], "structure": {"cell": {"a": 5.409, "b": 9.368, "c": 5.914, "beta": 107.75}, "sites": [["Na", "2a", 0, 0, 0], ["Na", "4g", 0, 0.3337, 0], ["Ta", "4h", 0, 0.1667, 0.5], ["Nb", "2d", 0, 0.5, 0.5], ["N", "4i", 0.2299, 0, 0.6932], ["N", "8j", 0.2317, 0.3328, 0.6932]], "relaxed_in": "r²SCAN", "starting_structure": "a calculated one from the Alexandria database"}, "values": {"electron_mass_mₑ": 0.7, "electron_masses_by_direction_mₑ": {"along b": 0.58, "along a": 0.59, "normal to the ab plane": 1.1}, "electron_density_of_states_mass_mₑ": 1.7, "effective_density_of_conduction_states_at_300_K_per_cm3": 5.5e+19, "conduction_bottom_at": "zone-boundary point k = (0, 1, 0)", "distance_to_the_next_conduction_band_eV": 0.6, "hole_mass_mₑ": 0.43, "hole_masses_by_direction_mₑ": {"along a": 0.29, "along b": 0.29, "normal to the ab plane": 16}, "hole_density_of_states_mass_mₑ": 1.5, "effective_density_of_valence_states_at_300_K_per_cm3": 4.6e+19, "valence_top_at": "Γ", "distance_to_the_next_valence_band_eV": 0.0}, "ground_state": {"method": "r²SCAN", "program": "dft", "energy_above_hull_meV_per_atom": 5, "magnetic_order": "none"}, "notes_on_the_results": {"notes": ["Two bands meet at the valence top, to within 5 meV."]}, "run_times": {"this_property": ["r²SCAN single point with band energies (12 atoms, 63 k-points, bands at 114 k-points): 19 s on 4 vCPUs (Intel Xeon).", "r²SCAN single point with band energies, 4 runs (12 atoms, 63 k-points): from 12 s (bands at 307 k-points) to 18 s (bands at 258 k-points) on 16 vCPUs (Intel Xeon), summing to 59 s.", "BoltzTraP2, band interpolation and Boltzmann transport (12 atoms, 4 bands, 639 irreducible k-points): 8 s on 4 vCPUs (AMD EPYC).", "Together these used 18 vCPU-minutes."]}}